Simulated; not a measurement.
{"material": "amorphous SiO₂/largely crystalline HfO₂ with an oxide layer of Th", "family": "dipole layers between amorphous silica and largely crystalline hafnia", "design": {"dopant": "Th", "codopant": null, "share": 50}, "added_cations_1e14_per_cm2": {"Th": 7.26}, "method": "Learned potentials made this structure. NEP89 quenched the two films, and PET-MAD relaxed them, and then, with every mass set to 25 u, melted the middle of the stack at 5000 K, held it at 3200 K for 4.5 ps, cooled it to 1400 K in 9 ps and then to 100 K, and relaxed it. r²SCAN at 500 eV (PAW, Γ point, dipole correction) then relaxed it for up to 12 steps, towards 0.12 eV/Å. Atoms tagged 0 stayed where the potentials put them, and those tagged 2 moved as one body. The undoped stacks' and crystalline oxides' values were calculated beforehand in the DFT code, with the same PAW files. A threshold shift is the vacuum step of a blank, which is the same stack with a layer of HfO₂, less this stack's.", "check_against_measurements": "This method missed its check: for six elements, differences between mean shifts were 0.32 V off, where 0.25 was allowed and predicting no change gives 0.44. That supports a large change's direction, and not its size. The other quantities are unchecked. No measured shift was compared for Th.", "limits": "There is no silicon channel, gate metal or fixed charge, and the layer was put at the interface by hand. The potentials have no explicit long-range electrostatics. PET-MAD's energies favour large dipoles more than r²SCAN's do, so it probably exaggerates differences between layers. The slab's free faces can set its gap. The melt's height is fixed by an assumed volume for each oxide, which the added thickness mostly repeats.", "note": "This is one small glass. Its step scatters from glass to glass by 0.6 to 1.2 V, depending on the layer, so only the mean of many is a prediction. A state's shares are as the DFT code divides it among the atoms, and another division would give other shares.", "zero_of_the_shifts": "The blank only adds HfO₂ to HfO₂, which should shift nothing, yet its vacuum step lies 0.26 ± 0.05 V from that of the stack with no layer, for an unknown cause. So the zero of these shifts is unsure by about that much, and those from the blank were mostly more negative than the measured ones.", "threshold_shift_of_all_cells_V": {"mean": -0.469, "standard_error": 0.066, "cells": 127, "mean_from_the_stack_with_no_layer": -0.197}, "r2SCAN": {"vacuum_step_hafnia_less_silica_eV": -0.72, "slab_gap_eV": 4.177, "highest_filled_state_shares": {"O": 0.95, "Si": 0.0, "Hf": 0.04, "Th": 0.0}, "lowest_empty_state_shares": {"O": 0.53, "Si": 0.08, "Hf": 0.06, "Th": 0.33}, "threshold_shift_V": -1.186, "largest_force_left_eV_per_angstrom": 0.103, "dopants": {"Th": {"effective_coordination_number": 5.99, "oxygen_bond_angstrom": 2.351, "share_of_its_oxygens_on_Si": 0.24, "share_of_its_oxygens_on_Hf": 0.68}}, "Si_O_Si_bridges": 44, "oxygens_on_one_Si": 8, "O_O_bonds": 0}, "structure_from_the_learned_potentials": {"cell_angstrom": [10.5, 10.5, 30.0], "elements": "O O O O O Si O Si O O O O Si O Si O Si O Si O O O O Si O Si Si Si O Si O O O Si O Si Si O Si Si O O Si O O Si O Si O O O O O O O Si Si O O O O Si O O O O O O Si O O Si O Hf O O O O Hf Hf O O Hf O O Hf O O Hf O Hf O O O O O Hf O Hf O O O O O O O Hf O O O Hf Hf Hf O O Hf O Hf Hf O O O Hf Hf Hf O O O O O O Hf Hf Hf O O Hf O O O O O O Hf O O O Th Th Th O O Th Th Th O O O O O O Th O Th O O O O", "tags": "000101110101011001100000000101101110000000101101110011000101111110111101122221211211221121212222121122221221211221121212221111222112111211111212111111111111111111111111", "positions_angstrom": [[1.98, 3.914, 8.088], [7.871, 2.614, 8.206], [5.545, 5.747, 6.71], [1.818, 7.27, 10.952], [4.013, 0.08, 6.129], [0.696, 1.908, 14.925], [3.412, 5.267, 10.3], [9.061, 4.292, 11.872], [9.98, 6.447, 5.328], [7.406, 9.663, 9.796], [4.756, 4.007, 8.477], [5.117, 7.527, 15.74], [0.583, 4.335, 8.817], [8.246, 10.311, 12.41], [0.76, 8.574, 10.548], [0.914, 9.46, 9.067], [7.845, 2.907, 6.59], [1.552, 2.184, 13.506], [2.951, 1.349, 9.936], [8.814, 4.104, 6.069], [8.344, 1.584, 5.755], [6.611, 7.559, 8.387], [1.002, 4.284, 5.674], [5.262, 9.753, 6.746], [1.362, 9.98, 6.553], [8.335, 0.04, 6.277], [10.143, 5.045, 6.168], [7.543, 0.246, 11.042], [5.351, 8.254, 6.122], [6.578, 5.35, 12.056], [2.018, 7.514, 14.729], [2.798, 0.661, 8.381], [9.762, 5.731, 12.295], [4.779, 9.946, 11.502], [10.153, 3.156, 12.15], [9.176, 7.733, 5.966], [5.084, 4.227, 6.908], [10.095, 8.07, 7.263], [2.203, 3.553, 6.5], [0.196, 9.522, 7.618], [6.27, 3.27, 6.34], [4.989, 9.603, 8.333], [1.273, 2.979, 12.112], [9.394, 0.018, 7.532], [8.371, 1.524, 10.472], [4.491, 4.082, 10.03], [2.123, 1.965, 6.195], [2.016, 5.64, 10.992], [7.666, 4.272, 12.709], [5.772, 4.558, 10.897], [6.756, 10.362, 6.617], [8.835, 9.25, 5.348], [1.034, 9.518, 11.82], [5.228, 8.604, 10.663], [10.26, 2.956, 8.99], [2.582, 0.539, 6.782], [6.294, 7.138, 6.839], [3.436, 0.09, 10.83], [7.734, 7.048, 6.158], [1.926, 4.52, 12.242], [8.543, 4.154, 10.34], [8.998, 7.195, 11.934], [5.621, 5.822, 13.248], [7.491, 6.652, 11.558], [1.695, 2.071, 10.805], [10.331, 5.324, 7.77], [4.037, 2.538, 10.258], [0.739, 5.122, 10.163], [8.748, 2.753, 9.518], [0.694, 0.223, 14.956], [3.7, 4.014, 6.091], [6.093, 8.824, 9.293], [7.017, 0.897, 15.306], [1.778, 7.146, 23.144], [5.275, 0.464, 24.672], [0.027, 0.777, 22.846], [5.274, 3.271, 24.61], [8.899, 4.31, 20.468], [8.778, 1.896, 23.14], [6.802, 8.709, 20.426], [3.298, 6.234, 19.458], [1.775, 0.464, 24.667], [4.358, 5.095, 20.555], [9.761, 7.895, 10.673], [5.279, 8.524, 24.618], [5.278, 7.148, 23.149], [5.021, 9.704, 20.439], [7.383, 8.884, 16.01], [3.528, 9.812, 24.244], [5.195, 7.134, 20.984], [0.029, 9.814, 24.242], [8.81, 1.86, 21.001], [3.527, 0.778, 22.852], [8.778, 5.711, 24.67], [5.273, 5.71, 24.672], [7.031, 8.556, 22.667], [10.274, 8.244, 20.545], [0.027, 6.03, 22.85], [8.824, 0.614, 19.24], [8.644, 7.154, 21.05], [1.776, 5.71, 24.665], [3.527, 6.031, 22.85], [1.774, 3.271, 24.605], [7.027, 6.032, 22.857], [3.083, 1.252, 18.018], [3.521, 3.3, 22.655], [0.025, 4.56, 24.234], [5.504, 2.099, 21.046], [0.027, 8.551, 22.664], [9.191, 0.162, 17.095], [0.116, 3.059, 20.44], [3.523, 4.56, 24.236], [5.276, 1.896, 23.143], [8.101, 5.909, 15.161], [1.617, 7.493, 20.925], [7.028, 9.814, 24.248], [2.295, 9.905, 19.758], [1.776, 1.896, 23.136], [6.163, 5.984, 15.129], [1.78, 8.522, 24.613], [8.776, 3.272, 24.608], [0.022, 3.302, 22.651], [3.25, 7.591, 16.468], [1.322, 5.992, 18.309], [8.674, 8.619, 17.535], [9.946, 6.871, 18.86], [7.025, 3.305, 22.657], [7.027, 0.781, 22.858], [8.779, 8.523, 24.622], [7.141, 9.945, 18.579], [3.177, 9.676, 15.907], [7.025, 4.561, 24.241], [7.182, 3.086, 20.511], [3.5, 8.277, 19.989], [0.083, 1.635, 18.969], [8.782, 0.465, 24.669], [8.22, 5.768, 19.273], [1.757, 2.052, 21.09], [7.571, 2.176, 18.74], [6.3, 4.866, 20.041], [1.802, 7.987, 17.864], [3.536, 8.554, 22.662], [4.336, 8.552, 18.112], [8.778, 7.15, 23.15], [7.299, 7.511, 18.777], [9.943, 8.277, 16.02], [5.97, 0.552, 11.409], [2.266, 9.468, 13.686], [1.325, 10.447, 17.556], [7.504, 2.862, 16.5], [3.928, 3.581, 19.298], [9.233, 7.962, 13.337], [10.257, 6.377, 14.901], [5.577, 10.049, 16.742], [3.659, 3.302, 17.059], [2.983, 5.587, 16.946], [1.09, 4.45, 19.512], [10.161, 9.418, 18.9], [9.621, 2.258, 15.015], [4.357, 9.56, 13.003], [0.357, 5.41, 16.687], [3.621, 1.216, 20.181], [8.558, 9.703, 20.729], [8.746, 10.2, 14.59], [5.616, 4.263, 15.935], [7.994, 4.67, 17.676], [1.674, 2.347, 16.128], [5.424, 1.865, 17.094]]}, "structure_after_r2SCAN": {"cell_angstrom": [10.5, 10.5, 30.0], "elements": "O O O O O Si O Si O O O O Si O Si O Si O Si O O O O Si O Si Si Si O Si O O O Si O Si Si O Si Si O O Si O O Si O Si O O O O O O O Si Si O O O O Si O O O O O O Si O O Si O Hf O O O O Hf Hf O O Hf O O Hf O O Hf O Hf O O O O O Hf O Hf O O O O O O O Hf O O O Hf Hf Hf O O Hf O Hf Hf O O O Hf Hf Hf O O O O O O Hf Hf Hf O O Hf O O O O O O Hf O O O Th Th Th O O Th Th Th O O O O O O Th O Th O O O O", "tags": "000101110101011001100000000101101110000000101101110011000101111110111101122221211211221121212222121122221221211221121212221111222112111211111212111111111111111111111111", "positions_angstrom": [[1.98, 3.914, 8.088], [7.871, 2.614, 8.206], [5.545, 5.747, 6.71], [1.808, 7.273, 11.023], [4.013, 0.08, 6.129], [0.644, 1.734, 14.774], [3.42, 5.27, 10.312], [9.041, 4.265, 11.811], [9.98, 6.447, 5.328], [7.409, 9.701, 9.687], [4.756, 4.007, 8.477], [5.049, 7.314, 15.608], [0.583, 4.335, 8.817], [8.229, 10.172, 12.268], [0.729, 8.572, 10.528], [0.914, 9.46, 9.067], [7.845, 2.907, 6.59], [1.523, 2.101, 13.399], [2.952, 1.334, 9.929], [8.814, 4.104, 6.069], [8.344, 1.584, 5.755], [6.611, 7.559, 8.387], [1.002, 4.284, 5.674], [5.262, 9.753, 6.746], [1.362, 9.98, 6.553], [8.335, 0.04, 6.277], [10.143, 5.045, 6.168], [7.542, 0.241, 10.96], [5.351, 8.254, 6.122], [6.574, 5.322, 12.018], [1.986, 7.265, 14.532], [2.798, 0.661, 8.381], [9.754, 5.694, 12.193], [4.812, 9.98, 11.493], [10.138, 3.135, 12.07], [9.176, 7.733, 5.966], [5.084, 4.227, 6.908], [10.095, 8.07, 7.263], [2.203, 3.553, 6.5], [0.196, 9.522, 7.618], [6.27, 3.27, 6.34], [4.989, 9.603, 8.333], [1.252, 2.938, 12.041], [9.394, 0.018, 7.532], [8.392, 1.53, 10.464], [4.484, 4.068, 10.028], [2.123, 1.965, 6.195], [2.022, 5.633, 11.003], [7.662, 4.231, 12.658], [5.782, 4.517, 10.867], [6.756, 10.362, 6.617], [8.835, 9.25, 5.348], [0.945, 9.554, 11.762], [5.267, 8.625, 10.669], [10.26, 2.956, 8.99], [2.582, 0.539, 6.782], [6.294, 7.138, 6.839], [3.438, 0.078, 10.831], [7.734, 7.048, 6.158], [1.911, 4.473, 12.212], [8.523, 4.169, 10.282], [8.99, 7.153, 11.835], [5.617, 5.778, 13.206], [7.478, 6.618, 11.494], [1.669, 2.053, 10.728], [10.331, 5.324, 7.77], [4.027, 2.53, 10.254], [0.762, 5.156, 10.133], [8.751, 2.752, 9.507], [0.69, 0.056, 14.766], [3.7, 4.014, 6.091], [6.097, 8.829, 9.28], [6.947, 0.655, 15.085], [1.7, 6.825, 22.903], [5.198, 0.142, 24.43], [-0.05, 0.455, 22.604], [5.197, 2.949, 24.368], [8.837, 4.001, 20.21], [8.701, 1.575, 22.898], [6.711, 8.406, 20.194], [3.231, 5.952, 19.24], [1.698, 0.142, 24.426], [4.292, 4.809, 20.323], [9.754, 7.843, 10.572], [5.202, 8.202, 24.377], [5.201, 6.826, 22.907], [4.932, 9.417, 20.229], [7.318, 8.627, 15.789], [3.451, 9.49, 24.002], [5.132, 6.838, 20.746], [-0.048, 9.492, 24.0], [8.73, 1.556, 20.772], [3.45, 0.456, 22.61], [8.701, 5.389, 24.428], [5.196, 5.388, 24.43], [6.954, 8.234, 22.425], [10.178, 7.956, 20.31], [-0.05, 5.708, 22.608], [8.724, 0.326, 19.027], [8.561, 6.849, 20.813], [1.699, 5.388, 24.424], [3.45, 5.709, 22.608], [1.696, 2.949, 24.363], [6.95, 5.71, 22.615], [2.998, 0.956, 17.79], [3.444, 2.978, 22.413], [-0.052, 4.238, 23.993], [5.445, 1.788, 20.812], [-0.05, 8.229, 22.422], [9.078, -0.06, 16.881], [0.052, 2.748, 20.208], [3.446, 4.239, 23.994], [5.199, 1.574, 22.901], [8.113, 5.848, 15.057], [1.518, 7.169, 20.67], [6.951, 9.492, 24.006], [2.194, 9.619, 19.563], [1.699, 1.574, 22.894], [6.185, 5.81, 15.091], [1.703, 8.2, 24.372], [8.699, 2.95, 24.367], [-0.055, 2.98, 22.41], [3.178, 7.3, 16.296], [1.241, 5.718, 18.139], [8.566, 8.333, 17.319], [9.867, 6.584, 18.633], [6.948, 2.983, 22.415], [6.95, 0.46, 22.617], [8.702, 8.201, 24.38], [7.058, 9.648, 18.361], [3.109, 9.42, 15.709], [6.948, 4.239, 23.999], [7.109, 2.802, 20.289], [3.407, 7.991, 19.774], [-0.01, 1.34, 18.744], [8.705, 0.143, 24.428], [8.141, 5.468, 19.045], [1.68, 1.739, 20.854], [7.484, 1.893, 18.524], [6.236, 4.581, 19.814], [1.738, 7.71, 17.676], [3.459, 8.232, 22.42], [4.25, 8.296, 17.911], [8.701, 6.828, 22.908], [7.21, 7.212, 18.541], [9.965, 8.133, 15.884], [5.979, 0.598, 11.319], [2.28, 9.268, 13.553], [1.226, 10.154, 17.372], [7.424, 2.555, 16.296], [3.869, 3.292, 19.082], [9.272, 7.897, 13.232], [10.275, 6.234, 14.752], [5.467, 9.791, 16.516], [3.601, 3.059, 16.843], [2.93, 5.328, 16.76], [1.037, 4.128, 19.273], [10.048, 9.132, 18.669], [9.563, 2.051, 14.826], [4.419, 9.606, 13.002], [0.318, 5.16, 16.493], [3.562, 0.913, 19.944], [8.471, 9.397, 20.514], [8.729, 9.997, 14.455], [5.594, 4.03, 15.734], [7.905, 4.425, 17.434], [1.585, 2.194, 15.982], [5.349, 1.592, 16.871]]}, "run_times": ["melt and quench of 2 cells with the learned potential PET-MAD, 64 runs (168 atoms): 2,776 to 5,001 s each on 4 vCPUs (AMD EPYC, Intel Xeon).", "r²SCAN relaxation, 127 runs (168 atoms): 162 to 802 s each on 16 vCPUs (AMD EPYC, Intel Xeon).", "HSE06 single point, 4 runs (168 atoms): 509 to 933 s each on 16 vCPUs (AMD EPYC, Intel Xeon)."]}